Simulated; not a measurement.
{"formula": "Sr2NpHfO6", "space_group": "C2/m", "property": "magnetic ordering temperature, exchange couplings and magnons", "method": {"name": "r²SCAN+U (U = 1 eV on Np) fit to collinear orders' energies, with a classical Monte Carlo", "program": "The DFT code and UppASD 6.0.2", "known_error": "Our tests had too few crystals with such spins to give its error."}, "notes": ["The couplings are from the energies of collinear orders, with the relaxed crystal held. 18 runs were made, in cells of up to 40 atoms. The k-meshes have 16 to 36 points.", "The Curie–Weiss temperature is much rougher than an ordering temperature, and can have the wrong sign where couplings compete.", "With the same couplings, quantum spins S would have mean-field and Curie–Weiss temperatures (S + 1)/S times as large as these classical ones.", "With a U the couplings and magnons may still be too strong. Classical spins order too low, which can hide that in the temperature.", "The remaining notes are on the crystal's structure and ground state.", "The ground state's moments on neptunium are the spins alone, without the orbital moments that spin–orbit coupling brings. The real moments on neptunium, and their order, may be quite different, or they may vanish.", "With spin–orbit coupling a gap in r²SCAN+U is usually too narrow, so it needn't be nearer the real one than the gap without.", "r²SCAN+U can choose the wrong magnetic order, or give one to a crystal that really has none."], "caution": "Some of these results are doubtful; see the notes after them.", "structure": {"cell": {"a": 10.212, "b": 5.956, "c": 5.968, "beta": 125.04}, "sites": [["Sr", "4i", 0.2483, 0, 0.7315], ["Np", "2a", 0, 0, 0], ["Hf", "2d", 0, 0.5, 0.5], ["O", "4i", 0.2598, 0, 0.1611], ["O", "8j", 0.0559, 0.2567, 0.3161]], "relaxed_in": "r²SCAN+U (U = 1 eV on Np)", "starting_structure": "a calculated one from the Open Quantum Materials Database"}, "values": {"neel_temperature_K": null}, "ground_state": {"method": "r²SCAN+U", "program": "dft", "energy_above_hull_meV_per_atom": 30, "magnetic_order": "antiferromagnetic"}, "notes_on_the_results": {"notes": ["Because of the f moments of Np, none of the figures below is given as a value.", "They are fitted to E = −Σ J e·e over pairs of unit vectors, so a positive J favours parallel spins. There are 6 couplings, out to 8.4 Å, which take in those of longer bonds. The fit misses the energies by 0.00 meV per spin, where those energies span 0.83 meV per spin. The spins are Np 3.0 μB, by the orders' net moments. Spin–orbit coupling is left out, and the functional describes the f moments of Np badly, so what follows may be far from the truth.", "The chief couplings in meV, each with the first atom's number of such neighbours and how their spins lie: Np–Np +0.01 (4 at 5.91 Å, opposed), −0.09 (2 at 5.96 Å, opposed), −0.06 (2 at 5.96 Å, parallel), +0.04 (4 at 5.96 Å, parallel), −0.08 (2 at 8.36 Å, opposed), −0.09 (4 at 8.43 Å, opposed).", "All of one atom's couplings add up to: Np +0.67 meV. In such a sum each counts as positive where it favours this order. In the model, parallel spins lie 0.63 meV per spin above this order, with the structure held.", "In the model this order is stable against every small turn, so no spiral, canting or other order lies lower.", "In a classical Monte Carlo (UppASD) it orders at 2.1 K, against 2.6 K in mean field. The order's stiffness depends on distant couplings, which stand in for all longer ones, so the Monte Carlo's figure is rough. The Curie–Weiss temperature is −2.3 K for these classical spins.", "Magnons, by UppASD's linear spin-wave theory without anisotropy: their band is 0.63 meV wide, and long waves travel at 0.36 km/s in the fastest direction and 0.24 in the slowest. But the long waves depend too much on distant couplings for that to be given as a value."]}, "run_times": {"this_property": ["r²SCAN+U single point, 6 runs (20 atoms, spin-polarised): from 93 s (32 k-points) to 2.3 min (36 k-points) on 4 vCPUs (Intel Xeon), summing to 12 min.", "r²SCAN+U single point, 12 runs (spin-polarised): from 22 s (20 atoms, 32 k-points) to 2.0 min (40 atoms, 16 k-points) on 16 vCPUs, summing to 13 min.", "UppASD, classical Heisenberg Monte Carlo temperature scan with the model's ground state and spin waves (2 spins and 18 couplings per cell, supercells of some thousands of spins): 20 s on 16 vCPUs (AMD EPYC).", "Together these used 4.3 vCPU-hours."]}}